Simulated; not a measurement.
{"formula": "SrVTeO6", "space_group": "P312", "property": "phonon spectrum", "method": {"name": "harmonic phonons by finite displacements in r²SCAN", "program": "The DFT code for the forces and phonopy 4.13 for the dynamical matrices, with our own scripts for the force constants, their interpolation and the sums", "known_error": "In our tests of r²SCAN on magnetic insulators, mostly with a U, the highest optical frequency at Γ, without any longitudinal shift, was typically 1% from the measured one and at worst 35% (17 crystals), and the entropy, which lacks the spins' part, up to 22% too low (4). Those tests had phonopy's usual interpolation, and not this one, which hasn't been tested against measurement. It's least sure for the softest sound waves, which it can make too stiff or too soft, and so for the displacements, above all in layers, chains or molecules."}, "notes": ["The force constants are from frozen waves at 6 distinct wavevectors, on a superlattice that is at least 10 Å across.", "Its magnetic state has less symmetry than its space group, as has any distortion that comes with it, which can split modes, and where it makes two kinds of one named point, the softer is listed.", "The LO–TO splitting is from Born charges and ε∞ found by perturbation theory with PBEsol+U, on the crystal as relaxed in PBEsol+U, with a U of 2.4 eV on V, so the longitudinal modes and the highest frequency are less sure than the rest.", "The optical frequencies at Γ are without the shift of the longitudinal modes.", "The sums over the modes are given whether or not the crystal survives to each temperature, and leave out anharmonicity, thermal expansion and the spins' part.", "An instability between the calculated wavevectors could be missed, as could a weak one to a uniform strain.", "The Debye temperature is that of a Debye spectrum with the same mean frequency, and can lie far from the usual one, which rests on the sound waves.", "The values leave out spin–orbit coupling.", "The remaining notes are on the crystal's structure and ground state.", "r²SCAN can choose the wrong magnetic order, or give one to a crystal that really has none."], "caution": "The crystal's structure or ground state is in some doubt; see the notes after the results.", "structure": {"cell": {"a": 5.165, "c": 5.351}, "sites": [["Sr", "1a", 0, 0, 0], ["V", "1d", "1/3", "2/3", 0.5], ["Te", "1f", "2/3", "1/3", 0.5], ["O", "6l", 0.388, 0.0004, 0.7026]], "relaxed_in": "r²SCAN", "starting_structure": "a calculated one, made by putting other elements into a structure from the Materials Project or the Crystallography Open Database and relaxing it with the learned potential PET-OMat"}, "values": {"has_imaginary_modes": false, "highest_frequency_cm-1": 724, "optical_frequencies_at_gamma_cm-1": [121, 122, 138, 162, 211, 214, 261, 263, 288, 291, 331, 344, 413, 414, 495, 498, 565, 570, 571, 636, 641, 688, 691, 691], "highest_longitudinal_frequency_at_gamma_cm-1": 718, "frequencies_at_zone_boundary_cm-1": {"M": [50, 78, 96, 110, 133, 138, 187, 206, 213, 235, 251, 292, 308, 370, 381, 432, 451, 465, 517, 559, 593, 617, 642, 646, 671, 687, 714], "L": [52, 77, 104, 120, 127, 156, 183, 201, 204, 239, 251, 286, 310, 373, 385, 416, 453, 478, 541, 545, 603, 608, 639, 648, 669, 692, 700], "A": [66, 66, 102, 102, 103, 167, 182, 195, 199, 268, 268, 286, 303, 334, 346, 419, 420, 491, 494, 574, 578, 582, 639, 683, 685, 691, 724]}, "dispersion_cm-1": {"(ζ, 0, 0)": {"ζ = 0": [0, 0, 0, 122, 133, 139, 162, 212, 215, 261, 264, 288, 291, 334, 384, 413, 460, 497, 541, 567, 571, 636, 641, 643, 689, 691, 710], "ζ = 1/4*": [40, 69, 101, 108, 135, 137, 150, 205, 215, 245, 266, 295, 302, 353, 380, 419, 449, 490, 542, 550, 581, 628, 641, 646, 680, 688, 712], "ζ = 1/2": [50, 78, 96, 110, 133, 138, 187, 206, 213, 235, 251, 292, 308, 370, 381, 432, 451, 465, 517, 559, 593, 617, 642, 646, 671, 687, 714]}, "(ζ, ζ, 0)": {"ζ = 0": [0, 0, 0, 122, 132, 138, 162, 211, 216, 261, 266, 288, 291, 340, 382, 414, 457, 495, 544, 566, 570, 636, 641, 642, 689, 691, 708], "ζ = 1/3*": [80, 87, 99, 113, 130, 136, 178, 205, 218, 240, 257, 315, 323, 325, 378, 438, 466, 472, 484, 562, 612, 613, 630, 646, 671, 700, 703], "ζ = 1/2": [50, 78, 96, 110, 133, 138, 187, 206, 213, 235, 251, 292, 308, 370, 381, 432, 451, 465, 517, 559, 593, 617, 642, 646, 671, 687, 714]}, "(0, 0, ζ)": {"ζ = 0": [0, 0, 0, 121, 122, 161, 177, 211, 214, 263, 274, 289, 291, 331, 344, 413, 415, 495, 498, 567, 571, 577, 641, 688, 691, 691, 718], "ζ = 1/4*": [42, 43, 70, 114, 115, 164, 180, 202, 206, 267, 272, 287, 296, 333, 345, 414, 419, 493, 496, 569, 575, 579, 640, 686, 688, 691, 721], "ζ = 1/2": [66, 66, 102, 102, 103, 167, 182, 195, 199, 268, 268, 286, 303, 334, 346, 419, 420, 491, 494, 574, 578, 582, 639, 683, 685, 691, 724]}}, "density_of_states": {"bin_width_cm-1": 40, "percent_of_modes": [0, 6, 9, 8, 6, 6, 6, 7, 3, 5, 5, 4, 4, 5, 5, 5, 9, 8, 0]}, "mean_frequency_cm-1": 372, "mean_frequency_by_element_cm-1": {"Sr": 120, "V": 314, "Te": 239, "O": 446}, "debye_temperature_of_the_mean_frequency_K": 714, "widest_gap_cm-1": 21, "branch_groups": [{"branches": 9, "range_cm-1": [0, 223], "kinetic_energy_percent": {"O": 35, "Sr": 32, "Te": 22, "V": 11}}, {"branches": 6, "range_cm-1": [230, 390], "kinetic_energy_percent": {"O": 70, "V": 22}}, {"branches": 12, "range_cm-1": [411, 724], "kinetic_energy_percent": {"O": 89}}], "zero_point_energy_meV_per_atom": 69.2, "vibrational_free_energy_meV_per_atom": {"50 K": 69, "100 K": 67, "200 K": 58, "298 K": 41, "600 K": -45, "1000 K": -214}, "vibrational_entropy_J_per_K_mol_atoms": {"50 K": 1.6, "100 K": 5.3, "200 K": 12.9, "298 K": 19.6, "600 K": 34.3, "1000 K": 46.4}, "isochoric_heat_capacity_J_per_K_mol_atoms": {"50 K": 3.3, "100 K": 7.8, "200 K": 14.6, "298 K": 18.6, "600 K": 22.9, "1000 K": 24.2}, "isochoric_specific_heat_at_298_K_J_per_g_K": 0.462, "mean_on_site_force_constant_N_per_m": {"Sr": 88, "V": 381, "Te": 706, "O": 222}, "rms_displacement_along_one_axis_at_298_K_Å": {"Sr": 0.092, "V": 0.077, "Te": 0.071, "O": 0.092}, "rms_displacement_along_one_axis_at_0_K_Å": {"Sr": 0.043, "V": 0.04, "Te": 0.032, "O": 0.057}, "rms_displacement_by_axis_at_298_K_Å": {"Sr": {"c": 0.078, "perpendicular to c": 0.098}, "V": {"c": 0.087, "perpendicular to c": 0.072}, "Te": {"c": 0.084, "perpendicular to c": 0.064}, "O": {"c": 0.096, "perpendicular to c": 0.09}}}, "ground_state": {"method": "r²SCAN", "program": "dft", "energy_above_hull_meV_per_atom": 22, "magnetic_order": "antiferromagnetic"}, "notes_on_the_results": {"notes": ["For the interpolation, each force constant, apart from the dipoles' part, which is summed by Ewald's method, is shared among its pair's periodic images, with weights that fall as the seventh power of their distance, and the shares are then adjusted to meet Born and Huang's conditions of rotational invariance and zero stress. That leaves the modes at the superlattice's own wavevectors as they were calculated.", "The zone's boundary is listed only where a wave doubles the cell. The softest mode there has 55% of its kinetic energy on Te, 26% on O and 12% on V. O moves furthest.", "The forces are those of its calculated antiferromagnetic order at 0 K.", "The dispersion's lines are in the reciprocal axes of the conventional cell, and run from Γ up to the wave that doubles the primitive cell. A point with * is interpolated, which is least sure for the lowest branches, and can make a real mode imaginary, or an imaginary one real. At ζ = 0 the longitudinal modes have their shift for that direction. The moments make some equivalent directions unlike. Each line is only one of those, and its indices don't say which.", "The remaining notes are on the crystal's structure and ground state.", "Without a U, the gap in r²SCAN of a compound with moments on an open d shell can be several times too narrow."]}, "run_times": {"this_property": ["r²SCAN single point, 128 runs (spin-polarised): from 41 s (18 atoms, 240 k-points) to 1.8 min (36 atoms, 120 k-points) on 16 vCPUs, summing to 2.3 h.", "PBEsol+U single point, 5 runs (18 atoms, spin-polarised): from 8 s (24 k-points, light settings) to 40 s (175 k-points) on 4 vCPUs, summing to 89 s.", "PBEsol+U search for the lowest filling of the orbitals, 2 runs (18 atoms, 12 k-points, spin-polarised, light settings): 6 to 56 s each on 4 vCPUs (Intel Xeon 6975P-C).", "PBEsol+U relaxation (18 atoms, 36 k-points, spin-polarised, 6 steps): 55 s on 4 vCPUs (Intel Xeon Platinum 8259CL).", "PBEsol+U single point with band energies, 2 runs (18 atoms, 175 k-points, spin-polarised): 39 s (bands at 29 k-points) and 1.8 min (bands at 80 k-points) on 4 vCPUs (Intel Xeon).", "PBEsol+U DFPT permittivity and Born charges with their ground state (18 atoms, 96 k-points, further k-points of its own for the field's response, spin-polarised): 48 s on 16 vCPUs (AMD EPYC).", "phonopy, phonon spectrum and thermal properties from given force constants (9 atoms): 4 s on 4 vCPUs (AMD EPYC).", "phonopy, phonon spectrum and thermal properties from given force constants (9 atoms): 28 s on 1 vCPU (Intel Xeon).", "phonopy, phonon density of states from given force constants (9 atoms): 13 s on 1 vCPU (Intel Xeon).", "phonopy, phonon dispersion from given force constants (9 atoms): 1 s on 1 vCPU (Intel Xeon).", "Together these used 38 vCPU-hours."]}}